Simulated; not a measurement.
{"molecule": "CuCp(C2Me2)", "what": "The cross section and rate for the ionisation of (2-butyne)(cyclopentadienyl)copper by electrons, with its polarisability, in the gas", "formula": "C9H11Cu", "ligands": {"Cp": "cyclopentadienyl", "C2Me2": "2-butyne"}, "about": "Each species is calculated as one molecule in vacuum, in its lowest form found. Molecules are chosen to fill series, and some have never been made.", "series": ["The ions of MCp(C2Me2), in the gas", "The ions of Cu(C2Me2)X, in the gas", "The ions of CuCpL (L neutral), in the gas"], "method": {"structure": "The lowest form found of the neutral, a singlet, from starts that the learned potential OrbMol-v2 proposed. It was relaxed in ωB97X-D3(BJ), in PySCF.", "cross_section": "The binary-encounter-Bethe (BEB) model of Kim and Rudd (Phys. Rev. A 50, 3954), a formula with no fitted constant, on the binding and kinetic energies of Hartree–Fock orbitals from PySCF 2.15.1. Those are in def2-TZVP. The level with the largest share (93%) of the orbital that ωB97X-D3(BJ)'s ion lacks is moved to ωB97M-V's vertical ionisation energy, as is any that lies above that, and the others keep Hartree–Fock's energies, which are often too deep. The rates depend strongly on those levels, so they're rougher than the peak. It's the total over all the ions that a collision gives, but leaves out excitation followed by autoionisation. Orbitals of like energies are listed together. Atoms beyond Ne have that basis uncontracted, and SBKJC core potentials, after Huo and Kim (Chem. Phys. Lett. 319, 576). Ionisation from those cores is left out.", "on_G₀W₀'s_levels": "The same sum, on ωB97X-D3(BJ)'s orbitals in that basis, with their binding energies from PySCF's G₀W₀ (density-fitted, by analytic continuation), and with no level moved. Each estimates a band of the photoelectron spectrum, without spin–orbit coupling, though beyond about 20 eV a real band often breaks up into satellites. Levels that DFT puts deeper than 40 eV only keep DFT's energies, and are marked so. A level's make-up is Löwdin's, in the free atoms' orbitals.", "dipole_and_polarisability": "ωB97M-V without its VV10 term, in PySCF, with all electrons in x2c-TZVPPall and diffuse functions. The polarisability is the electronic part alone, from the dipole in small static fields."}, "checks_against_measurements": ["On 1 measured peak cross section of a transition metal's compound, BEB on Hartree–Fock's levels is off by 0.30 Å² (2.0%), but that is too few to judge. BEB on G₀W₀'s levels is off by 9.7%.", "The rates, and the cross sections away from the peak, aren't checked.", "On 23 measured first photoelectron bands of transition metals' compounds (mostly closed shells), G₀W₀ is off by a mean of 0.25 eV (2.6%) and at most 0.7 eV, which passes the limit of 5% that was set beforehand. Their deeper levels aren't checked.", "On 16 measured polarisabilities (of hydrides, halides, three metallocenes and OsO4), ωB97M-V is off by a mean of 0.31 Å³ (3.6%), which passes the limit of 6% that was set beforehand, as do its trends. It had no case like this one, so this counts as unchecked."], "vertical_ionisation_energy_eV": {"ωB97M-V": 7.03, "PBE0-D3(BJ)": 6.9, "r²SCAN-D4": 6.77, "B2GP-PLYP-D3(BJ)": 7.04}, "Hartree–Fock_orbitals_[binding_eV,kinetic_eV,electrons]": [[7.3, 48.0, 2, "moved to the ionisation energy"], [7.4, 41.4, 2], [10.6, 49.2, 2], [10.9, 79.9, 2], [12.6, 188.7, 2], [13.2, 144.7, 6], [13.6, 134.9, 6], [14.1, 82.0, 2], [14.4, 58.9, 2], [14.8, 126.8, 2], [16.1, 27.5, 4], [16.7, 29.9, 4], [16.9, 41.1, 2], [18.4, 30.0, 2], [18.5, 41.1, 2], [19.3, 36.3, 4], [25.2, 41.6, 4], [25.7, 41.4, 2], [27.7, 36.5, 2], [29.9, 43.2, 2], [30.9, 38.0, 2], [92.1, 137.4, 6], [140.8, 72.2, 2], [305.6, 435.9, 18]], "BEB_cross_section_Å²": {"8 eV": 0.356, "10 eV": 1.29, "12 eV": 2.28, "15 eV": 4.0, "20 eV": 7.74, "30 eV": 14.1, "50 eV": 20.1, "70 eV": 21.8, "100 eV": 21.9, "200 eV": 18.4, "500 eV": 11.5, "1000 eV": 7.17}, "its_peak": {"eV": 84, "Å²": 22.1}, "BEB_rate_coefficient_for_Maxwellian_electrons_m³_per_s": {"kT = 2 eV": {"value": 1.4e-15, "with_the_methods'_highest_and_lowest_ionisation_energies": [1.4e-15, 1.5e-15]}, "kT = 3 eV": {"value": 7.1e-15, "with_the_methods'_highest_and_lowest_ionisation_energies": [7.1e-15, 7.5e-15]}, "kT = 5 eV": {"value": 3.4e-14, "with_the_methods'_highest_and_lowest_ionisation_energies": [3.4e-14, 3.5e-14]}, "kT = 10 eV": {"value": 1.5e-13, "with_the_methods'_highest_and_lowest_ionisation_energies": [1.5e-13, 1.5e-13]}}, "on_G₀W₀'s_levels": {"G₀W₀_levels_[binding_eV,kinetic_eV,electrons,make-up]": [[7.1, 84.7, 2, "81% C 2p"], [7.4, 56.5, 2, "87% C 2p"], [9.1, 175.9, 2, "60% Cu 3d, 28% C 2p"], [9.5, 252.3, 4, "96% Cu 3d"], [9.6, 85.4, 2, "69% C 2p, 21% Cu 3d"], [9.9, 187.5, 2, "71% Cu 3d, 25% C 2p"], [10.9, 141.1, 2, "50% Cu 3d, 40% C 2p"], [11.2, 98.4, 2, "58% C 2p, 30% Cu 3d"], [12.3, 39.5, 4, "77% C 2p"], [12.8, 29.9, 2, "87% C 2p"], [13.1, 49.2, 4, "64% C 2p, 26% H 1s"], [15.0, 27.4, 4, "62% C 2p, 34% H 1s"], [15.2, 38.7, 2, "79% C 2p"], [15.4, 28.1, 4, "70% C 2p, 24% H 1s"], [16.7, 40.6, 2, "58% C 2p"], [16.8, 28.4, 2, "55% C 2p, 30% H 1s"], [17.2, 36.8, 4, "48% C 2p, 25% C 2s"], [21.6, 42.3, 4, "55% C 2s, 30% C 2p"], [22.5, 42.7, 2, "39% C 2p, 37% C 2s"], [24.2, 37.5, 2, "53% C 2s, 25% H 1s"], [25.5, 43.6, 2, "77% C 2s"], [26.1, 38.5, 2, "63% C 2s, 25% C 2p"], [79.0, 137.3, 6, "100% Cu 3p", "DFT's"], [122.9, 72.0, 2, "98% Cu 3s", "DFT's"], [279.6, 435.4, 18, "99% C 1s", "DFT's"]], "BEB_cross_section_Å²": {"8 eV": 0.239, "10 eV": 0.999, "12 eV": 2.1, "15 eV": 4.46, "20 eV": 9.57, "30 eV": 17.3, "50 eV": 24.1, "70 eV": 25.9, "100 eV": 25.8, "200 eV": 21.4, "500 eV": 13.3, "1000 eV": 8.28}, "its_peak": {"eV": 81, "Å²": 26.1}, "BEB_rate_coefficient_for_Maxwellian_electrons_m³_per_s": {"kT = 2 eV": 1.3e-15, "kT = 3 eV": 7.3e-15, "kT = 5 eV": 3.9e-14, "kT = 10 eV": 1.8e-13}, "agreement": "Its first level, at 7.06 eV, is within 1% of ωB97M-V's vertical ionisation energy. Its peak is 18% above that on Hartree–Fock's levels, and its rate at kT = 3 eV is 3% above theirs."}, "in_ωB97M-V": {"dipole_moment_D": 3.84, "mean_polarisability_Å³": 18.9}, "atoms_in_ωB97X-D3(BJ)_Å": "Cu 0.000 0.000 0.000; C -1.799 -1.118 -0.640; C -0.650 -1.788 -1.166; C 0.013 -0.896 -2.049; C -0.717 0.333 -2.062; C -1.853 0.183 -1.214; H -2.532 -1.548 0.043; H -0.351 -2.814 -0.945; H 0.916 -1.111 -2.622; H -0.479 1.210 -2.664; H -2.624 0.933 -1.035; C 0.489 -0.690 2.950; C 0.819 0.198 1.818; C 1.291 1.082 1.086; C 2.045 2.226 0.536; H 1.061 -0.397 3.845; H 0.728 -1.735 2.704; H -0.584 -0.637 3.183; H 2.694 2.664 1.310; H 2.671 1.904 -0.310; H 1.358 3.002 0.170", "run_times": ["ωB97X-D3(BJ) relaxations of a neutral species, with its vibrations, and its single points in four functionals and with spin–orbit coupling, and its ions at that structure, its Hartree–Fock orbitals and its dipole in small fields, in PySCF (21 atoms): 1,277 s on 8 vCPUs (AMD EPYC).", "ωB97X-D3(BJ) single points of a neutral and its cation, with the neutral's Hartree–Fock orbitals and G0W0 levels, in PySCF (21 atoms): 386 s on 8 vCPUs (AMD EPYC)."]}